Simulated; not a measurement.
{"formula": "Nd4N2Te3", "space_group": "Pnma", "property": "band gap", "method": {"name": "HSE06, without phonons or spin–orbit coupling, but for the values that name the coupling", "program": "our DFT code", "known_error": "In our tests on six semiconductors with 4f electrons in the core, HSE06's gap was narrower than the measured one, mostly an edge of absorption, by 0.35 eV on average and by up to 0.6."}, "notes": ["HSE06's band edges were sought on its k-mesh, at points where the ground state's bands lie at or near their edges, and where its own levels pointed to a narrower gap. So a place that symmetry doesn't fix is usually taken from those bands, and is only rough.", "Real 4f levels can lie within the gap, and absorb light below it.", "Coordinates of k are in the reciprocal axes of the conventional cell.", "The remaining notes are on the crystal's structure and ground state.", "Nd is calculated as trivalent, with its 4f electrons held in the core, so their moment and levels are left out. Its PAW file is pslibrary's, regenerated with an added f projector that was set by agreement with VASP.", "The ground state's values with spin–orbit coupling are our DFT code's without it, plus the changes that VASP finds in r²SCAN, since our DFT code can't add it with our PAW files that hold 4f electrons in the core."], "caution": "The crystal's structure or ground state is in some doubt; see the notes after the results.", "values": {"band_gap_eV": 1.36, "gap_type": "indirect", "valence_top_at": "Γ", "conduction_bottom_at": "near k = (0.33, 0, 0)", "least_direct_gap_eV": 1.6, "least_direct_gap_at": "Γ", "band_gap_with_spin_orbit_eV": 1.33, "least_direct_gap_with_spin_orbit_eV": 1.56}, "structure": {"cell": {"a": 7.368, "b": 11.729, "c": 11.341}, "sites": [["Nd", "4c", 0.0916, 0.25, 0.1592], ["Nd", "4c", 0.2281, 0.25, 0.5308], ["Nd", "8d", 0.1462, 0.0496, 0.89], ["N", "8d", 0.0532, 0.622, 0.9674], ["Te", "4c", 0.4158, 0.25, 0.775], ["Te", "8d", 0.0657, 0.5792, 0.6357]], "relaxed_in": "r²SCAN+rVV10", "starting_structure": "a calculated one from the Materials Project"}, "ground_state": {"method": "r²SCAN+rVV10", "program": "our DFT code", "energy_above_hull_meV_per_atom": 0, "band_gap_eV": 0.98, "band_gap_with_spin_orbit_eV": 0.95, "magnetic_order_without_4f_moments": "none"}, "notes_on_the_results": {"notes": ["At their nearest, the two edges' k-points lie 0.28 Å⁻¹ apart.", "The gap with spin–orbit coupling is HSE06's, less the 0.03 eV that the coupling takes from the gap in VASP's r²SCAN on this structure. That is only an estimate. The least direct gap with it is estimated in the same way. The coupling can't be added in our DFT code, since our PAW files with 4f electrons in the core are only scalar-relativistic.", "The remaining notes are on the crystal's structure and ground state.", "Learned potentials relaxed some other structures of this formula and put them higher, and DFT didn't calculate them, so one may still be lower."]}, "run_times": {"this_property": ["Our DFT code, HSE06 single point with band energies (36 atoms, 8 k-points, bands at 5 k-points): 8.9 min on 32 vCPUs (AMD EPYC)."]}}